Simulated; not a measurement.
{"material": "amorphous SiO₂/largely crystalline HfO₂ with an oxide layer of 75% Gd and 25% Ge", "family": "dipole layers between amorphous silica and largely crystalline hafnia", "design": {"dopant": "Ge", "codopant": "Gd", "share": 75}, "added_cations_1e14_per_cm2": {"Gd": 5.44, "Ge": 1.81}, "method": "Learned potentials made this structure. NEP89 quenched the two films, and PET-MAD relaxed them, and then, with every mass set to 25 u, melted the middle of the stack at 5000 K, held it at 3200 K for 4.5 ps, cooled it to 1400 K in 9 ps and then to 100 K, and relaxed it. r²SCAN in VASP at 420 eV (PAW, Γ point, dipole correction) then relaxed it for up to 12 steps, towards 0.12 eV/Å. Atoms tagged 0 stayed where the potentials put them, and those tagged 2 moved as one body. A threshold shift is the vacuum step of a blank, which is the same stack with a layer of HfO₂, less this stack's. The learned potential is poor for open 4f shells, so it melted Y in place of Gd, and only the DFT relaxation tells the two apart. There Gd is trivalent, with its 4f electrons held in the core, so their levels are left out of the gap. Our DFT code has no PAW file of Eu, Gd or Yb with 4f in the core, so VASP calculated these cells. The undoped ones are our DFT code's.", "check_against_measurements": "This method missed its check: for six elements, differences between mean shifts were 0.32 V off, where 0.25 was allowed and predicting no change gives 0.44. That supports a large change's direction, and not its size. The other quantities are unchecked. Measured with Gd alone, in other stacks: about −0.35 V from a cap of unknown dose, though +0.11 V without the gate's silicon overlayer (Caraveo-Frescas et al., Applied Physics Letters, 2012). No measured shift was compared for Ge.", "limits": "There is no silicon channel, gate metal or fixed charge, and the layer was put at the interface by hand. The potentials have no explicit long-range electrostatics. PET-MAD's energies favour large dipoles more than r²SCAN's do, so it probably exaggerates differences between layers. The slab's free faces can set its gap. The melt's height is fixed by an assumed volume for each oxide, which the added thickness mostly repeats.", "note": "This is one small glass. Its step scatters from glass to glass by 0.6 to 1.2 V, depending on the layer, so only the mean of many is a prediction. A state's shares are of its weight inside VASP's PAW spheres, and another division would give other shares.", "zero_of_the_shifts": "The blank only adds HfO₂ to HfO₂, which should shift nothing, yet its vacuum step lies 0.26 ± 0.05 V from that of the stack with no layer, for an unknown cause. So the zero of these shifts is unsure by about that much, and those from the blank were mostly more negative than the measured ones.", "threshold_shift_of_all_cells_V": {"mean": -0.382, "standard_error": 0.074, "cells": 127, "mean_from_the_stack_with_no_layer": -0.122}, "r2SCAN": {"vacuum_step_hafnia_less_silica_eV": -0.62, "slab_gap_eV": 3.552, "highest_filled_state_shares": {"Si": 0.0, "O": 0.89, "Hf": 0.1, "Gd": 0.0, "Ge": 0.0}, "lowest_empty_state_shares": {"Si": 0.03, "O": 0.21, "Hf": 0.16, "Gd": 0.56, "Ge": 0.04}, "threshold_shift_V": -0.776, "largest_force_left_eV_per_angstrom": 0.343, "dopants": {"Gd": {"effective_coordination_number": 4.84, "oxygen_bond_angstrom": 2.285, "share_of_its_oxygens_on_Si": 0.46, "share_of_its_oxygens_on_Hf": 0.58}, "Ge": {"effective_coordination_number": 3.94, "oxygen_bond_angstrom": 1.764, "share_of_its_oxygens_on_Si": 0.0, "share_of_its_oxygens_on_Hf": 1.0}}, "Si_O_Si_bridges": 43, "oxygens_on_one_Si": 10, "O_O_bonds": 0}, "structure_from_the_learned_potentials": {"cell_angstrom": [10.5, 10.5, 29.0], "elements": "Si O O Si O O O O O O O O O O Si O O O O Si O Si O Si O O O Si O O Si O Si Si O O O O O Si O O Si Si Si Si Si O O O O O O Si Si O O O Si Si Si Si O O O O O O Si Si O O O O Hf O O Hf Hf O O Hf O O O O O Hf Hf O O Hf Hf O O Hf O O O O O Hf O O O Hf Hf Hf O O Hf O O O Hf O O O O O O O O Hf O Hf Hf Hf Hf O O O O O O O O Hf Hf Hf Hf O O O O O O Gd Gd O O O O Ge Gd Gd Ge Gd Gd O O O O O O", "tags": "100111110011010010000000101011011001100100010100000110010011110011111001221221222221111112221121211121212221121212221122112211212111221212221111111111111111111111111", "positions_angstrom": [[6.076, 4.426, 9.366], [6.033, 1.217, 6.225], [3.886, 8.082, 8.541], [5.016, 3.389, 11.996], [1.191, 1.23, 11.936], [9.527, 7.616, 10.167], [10.39, 10.193, 10.154], [6.849, 3.275, 8.501], [4.447, 2.524, 7.951], [1.002, 2.716, 5.188], [3.623, 0.222, 12.04], [7.407, 1.557, 10.346], [8.086, 0.843, 7.911], [1.545, 7.59, 9.709], [3.244, 1.565, 8.481], [6.092, 9.52, 7.757], [5.565, 4.904, 12.526], [9.304, 9.105, 7.96], [6.905, 5.936, 5.953], [1.547, 9.244, 5.792], [5.449, 5.414, 8.204], [9.769, 4.477, 8.421], [0.288, 3.91, 7.32], [2.596, 6.413, 5.915], [6.426, 10.31, 12.253], [10.462, 9.365, 5.513], [7.913, 9.502, 10.238], [6.982, 0.121, 6.927], [6.02, 2.384, 12.698], [5.044, 3.659, 10.374], [2.14, 1.703, 5.803], [1.271, 4.992, 18.146], [7.22, 5.253, 12.054], [4.805, 9.402, 8.728], [7.857, 9.764, 5.859], [9.245, 3.069, 9.082], [0.462, 6.497, 11.993], [8.753, 5.523, 7.73], [1.642, 5.239, 5.317], [2.758, 1.562, 11.586], [5.622, 3.816, 6.052], [9.032, 7.354, 5.896], [8.516, 5.862, 6.166], [7.616, 0.225, 11.226], [4.952, 2.414, 6.401], [0.048, 0.078, 11.74], [9.152, 8.893, 6.324], [4.192, 6.049, 5.895], [2.104, 0.169, 5.251], [2.278, 7.878, 5.21], [9.487, 4.816, 5.305], [2.798, 1.809, 9.994], [0.628, 7.91, 17.568], [5.515, 5.344, 6.568], [2.284, 7.912, 8.292], [5.156, 9.466, 10.288], [2.138, 6.531, 7.47], [2.01, 1.713, 7.439], [9.327, 9.09, 9.554], [0.345, 6.674, 10.395], [10.137, 8.353, 16.306], [7.929, 2.152, 8.922], [3.814, 0.082, 8.319], [1.738, 9.137, 7.395], [0.078, 5.287, 9.587], [8.965, 0.592, 12.174], [7.083, 5.22, 10.402], [0.38, 9.286, 12.621], [4.936, 9.705, 11.865], [0.465, 4.179, 5.73], [3.65, 2.209, 5.453], [4.501, 8.428, 12.739], [7.258, 10.175, 23.746], [2.01, 3.164, 23.763], [7.265, 6.772, 16.906], [2.01, 10.168, 23.751], [4.453, 6.661, 23.812], [7.123, 8.517, 19.684], [5.882, 3.164, 22.272], [9.697, 3.168, 23.809], [7.257, 3.171, 23.739], [0.637, 10.169, 22.279], [9.699, 6.671, 23.803], [3.259, 6.458, 19.274], [7.178, 1.136, 18.484], [9.974, 1.712, 18.525], [5.9, 5.929, 17.958], [6.803, 4.755, 19.34], [3.402, 1.557, 15.835], [2.01, 6.671, 23.762], [4.453, 3.159, 23.807], [0.639, 3.17, 22.288], [2.417, 4.72, 19.728], [3.71, 10.225, 15.063], [10.022, 4.919, 21.994], [8.111, 0.723, 16.67], [2.046, 8.416, 21.799], [0.857, 10.103, 20.043], [6.517, 8.684, 17.793], [3.272, 7.107, 14.987], [7.294, 8.418, 21.794], [10.249, 8.384, 19.409], [10.021, 8.42, 21.988], [0.576, 6.82, 20.222], [2.049, 4.921, 21.806], [8.552, 8.419, 23.376], [3.302, 1.411, 23.384], [8.504, 1.41, 19.905], [6.214, 6.736, 20.247], [7.296, 4.926, 21.79], [5.013, 1.612, 19.117], [4.453, 10.161, 23.81], [8.499, 3.436, 19.803], [9.699, 10.169, 23.802], [8.549, 1.419, 23.373], [7.293, 1.42, 21.788], [0.825, 3.24, 20.113], [8.337, 5.051, 17.89], [10.021, 1.422, 21.989], [4.766, 1.412, 21.988], [5.701, 10.026, 20.143], [1.754, 1.965, 14.717], [4.771, 4.915, 21.997], [3.302, 8.411, 23.385], [5.868, 3.119, 20.252], [5.189, 9.395, 16.421], [8.549, 4.919, 23.376], [1.657, 1.418, 19.354], [5.884, 10.165, 22.277], [3.288, 2.926, 19.25], [8.717, 9.821, 19.983], [3.362, 0.388, 19.522], [2.046, 1.424, 21.8], [4.77, 8.413, 21.994], [9.381, 9.637, 16.936], [7.259, 6.67, 23.755], [9.052, 7.267, 15.704], [0.64, 6.67, 22.285], [5.888, 6.665, 22.282], [3.305, 4.912, 23.39], [9.967, 3.931, 18.367], [6.451, 5.23, 15.486], [7.366, 2.6, 15.772], [3.693, 8.601, 17.625], [8.218, 4.153, 12.651], [0.62, 8.444, 15.013], [4.694, 0.857, 17.258], [2.486, 8.845, 13.882], [7.928, 2.327, 13.679], [1.749, 1.466, 17.21], [9.554, 1.238, 15.236], [3.464, 2.869, 12.268], [6.098, 7.826, 15.499], [0.492, 2.018, 15.91], [3.622, 8.707, 19.835], [9.612, 7.465, 13.36], [6.03, 3.677, 16.222], [2.568, 6.817, 17.158], [5.227, 6.606, 14.052], [4.499, 3.167, 15.486], [8.578, 7.475, 18.736], [5.83, 3.396, 17.933], [10.308, 3.501, 16.452], [7.509, 6.696, 12.737], [6.762, 10.467, 15.598]]}, "structure_after_r2SCAN": {"cell_angstrom": [10.5, 10.5, 29.0], "elements": "Si O O Si O O O O O O O O O O Si O O O O Si O Si O Si O O O Si O O Si O Si Si O O O O O Si O O Si Si Si Si Si O O O O O O Si Si O O O Si Si Si Si O O O O O O Si Si O O O O Hf O O Hf Hf O O Hf O O O O O Hf Hf O O Hf Hf O O Hf O O O O O Hf O O O Hf Hf Hf O O Hf O O O Hf O O O O O O O O Hf O Hf Hf Hf Hf O O O O O O O O Hf Hf Hf Hf O O O O O O Gd Gd O O O O Ge Gd Gd Ge Gd Gd O O O O O O", "tags": "100111110011010010000000101011011001100100010100000110010011110011111001221221222221111112221121211121212221121212221122112211212111221212221111111111111111111111111", "positions_angstrom": [[6.086, 4.446, 9.35], [6.033, 1.217, 6.225], [3.886, 8.082, 8.541], [4.963, 3.537, 11.964], [1.199, 1.285, 11.928], [9.553, 7.658, 10.185], [10.4, 10.261, 10.091], [6.859, 3.29, 8.486], [4.447, 2.524, 7.951], [1.002, 2.716, 5.188], [3.659, 0.408, 11.938], [7.404, 1.595, 10.332], [8.086, 0.843, 7.911], [1.548, 7.601, 9.704], [3.244, 1.565, 8.481], [6.092, 9.52, 7.757], [5.53, 5.056, 12.444], [9.304, 9.105, 7.96], [6.905, 5.936, 5.953], [1.547, 9.244, 5.792], [5.449, 5.414, 8.204], [9.769, 4.477, 8.421], [0.288, 3.91, 7.32], [2.596, 6.413, 5.915], [6.436, 10.414, 12.24], [10.462, 9.365, 5.513], [7.937, 9.538, 10.246], [6.982, 0.121, 6.927], [5.93, 2.497, 12.654], [5.022, 3.722, 10.336], [2.14, 1.703, 5.803], [1.061, 5.546, 17.952], [7.173, 5.416, 11.985], [4.805, 9.402, 8.728], [7.857, 9.764, 5.859], [9.254, 3.07, 9.08], [0.472, 6.498, 11.985], [8.753, 5.523, 7.73], [1.642, 5.239, 5.317], [2.738, 1.716, 11.542], [5.622, 3.816, 6.052], [9.032, 7.354, 5.896], [8.516, 5.862, 6.166], [7.633, 0.272, 11.215], [4.952, 2.414, 6.401], [0.043, 0.156, 11.676], [9.152, 8.893, 6.324], [4.192, 6.049, 5.895], [2.104, 0.169, 5.251], [2.278, 7.878, 5.21], [9.487, 4.816, 5.305], [2.745, 1.904, 9.949], [0.459, 8.439, 17.536], [5.515, 5.344, 6.568], [2.284, 7.912, 8.292], [5.195, 9.541, 10.264], [2.138, 6.531, 7.47], [2.01, 1.713, 7.439], [9.342, 9.119, 9.551], [0.354, 6.68, 10.396], [10.029, 8.796, 16.213], [7.934, 2.163, 8.907], [3.814, 0.082, 8.319], [1.738, 9.137, 7.395], [0.074, 5.307, 9.572], [8.989, 0.668, 12.124], [7.078, 5.291, 10.338], [0.367, 9.34, 12.522], [4.94, 9.868, 11.817], [0.465, 4.179, 5.73], [3.65, 2.209, 5.453], [4.429, 8.614, 12.659], [7.052, 10.787, 23.518], [1.805, 3.776, 23.536], [7.121, 7.31, 16.749], [1.805, 10.781, 23.523], [4.248, 7.273, 23.584], [6.925, 9.127, 19.483], [5.677, 3.776, 22.044], [9.492, 3.78, 23.582], [7.052, 3.784, 23.512], [0.432, 10.782, 22.052], [9.494, 7.283, 23.575], [3.065, 6.992, 19.062], [7.026, 1.69, 18.31], [9.784, 2.265, 18.32], [5.749, 6.499, 17.786], [6.635, 5.324, 19.154], [3.316, 2.075, 15.597], [1.804, 7.283, 23.534], [4.248, 3.771, 23.579], [0.434, 3.783, 22.061], [2.209, 5.289, 19.526], [3.617, 10.737, 14.836], [9.817, 5.531, 21.766], [8.032, 1.206, 16.581], [1.841, 9.029, 21.572], [0.661, 10.707, 19.845], [6.418, 9.28, 17.562], [3.135, 7.387, 14.806], [7.089, 9.031, 21.567], [10.044, 8.967, 19.298], [9.815, 9.032, 21.76], [0.387, 7.377, 20.033], [1.844, 5.534, 21.579], [8.347, 9.032, 23.149], [3.096, 2.024, 23.157], [8.335, 1.999, 19.737], [5.967, 7.386, 20.031], [7.09, 5.539, 21.563], [4.838, 2.182, 18.904], [4.248, 10.774, 23.582], [8.313, 4.004, 19.603], [9.494, 10.782, 23.575], [8.344, 2.031, 23.146], [7.088, 2.032, 21.56], [0.616, 3.829, 19.897], [8.177, 5.634, 17.723], [9.816, 2.034, 21.762], [4.561, 2.025, 21.76], [5.513, 10.648, 19.923], [1.679, 2.595, 14.56], [4.566, 5.528, 21.769], [3.096, 9.023, 23.158], [5.669, 3.71, 20.039], [5.115, 9.928, 16.177], [8.344, 5.531, 23.149], [1.494, 1.994, 19.159], [5.678, 10.777, 22.049], [3.101, 3.511, 19.054], [8.518, 10.422, 19.799], [3.178, 0.971, 19.267], [1.84, 2.036, 21.572], [4.564, 9.025, 21.766], [9.247, 10.09, 16.779], [7.054, 7.282, 23.528], [8.95, 7.706, 15.599], [0.435, 7.282, 22.057], [5.683, 7.278, 22.054], [3.1, 5.524, 23.162], [9.786, 4.497, 18.16], [6.466, 5.69, 15.369], [7.356, 3.05, 15.666], [3.592, 9.119, 17.331], [8.19, 4.341, 12.591], [0.639, 8.747, 15.031], [4.572, 1.4, 17.042], [2.418, 9.17, 13.768], [7.878, 2.489, 13.597], [1.653, 2.012, 17.025], [9.53, 1.662, 15.152], [3.392, 3.048, 12.215], [5.908, 8.281, 15.311], [0.413, 2.58, 15.757], [3.467, 9.253, 19.577], [9.564, 7.535, 13.28], [6.002, 4.124, 16.038], [2.343, 7.333, 16.923], [5.085, 6.835, 13.956], [4.493, 3.638, 15.22], [8.39, 8.044, 18.629], [5.694, 3.943, 17.742], [10.165, 4.053, 16.259], [7.47, 6.884, 12.596], [6.736, 10.983, 15.387]]}, "run_times": ["melt and quench of 2 cells with the learned potential PET-MAD, 64 runs (165 atoms): 3,140 to 6,475 s each on 4 vCPUs (AMD EPYC, Intel Xeon).", "r²SCAN relaxation in VASP, 128 runs (165 atoms): 1,196 to 7,557 s each on 16 vCPUs (AMD EPYC, Intel Xeon).", "HSE06 single point in VASP, 4 runs (165 atoms): 1,632 to 2,377 s each on 16 vCPUs (AMD EPYC)."]}